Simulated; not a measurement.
{"formula": "C20H14ClNO4", "space_group": "P-1", "property": "refractive index and optical absorption", "method": {"name": "r²SCAN+rVV10 by independent particles, moved to HSE06's gap, without excitons, local fields, phonons or spin–orbit coupling", "program": "dft", "known_error": "In our tests on three crystals of molecules or rare-gas atoms the refractive index was 6 to 9% too high, partly because their relaxed cells are denser than the measured ones."}, "notes": ["Local fields, which are strong in a molecule or a molecular ion, would lower the index most along its bonds, and can halve the birefringence, though they hardly changed a carbonate's.", "The onsets rest on HSE06's gap, which is too narrow in such crystals, and leave out excitons, which lower a real edge and so take back much of that error, or reverse it. In our two tests, that gap lay 0.3 and 0.4 eV above the measured edge of absorption.", "Coordinates of k are in the reciprocal axes of the conventional cell.", "The remaining notes are on the crystal's structure and ground state.", "In a crystal of molecules, the gap in r²SCAN+rVV10 was typically 35 to 45% narrower than by G₀W₀ in our tests."], "values": {"refractive_index_at_long_wavelengths": 1.85, "electronic_permittivity": 3.41, "refractive_index_at_589_nm": 1.92, "refractive_index_at_589_nm_by_polarisation": {"at 31° from b": 1.72, "at 20° from a": 1.89, "at 35° from c": 2.14}, "birefringence_at_long_wavelengths": 0.334, "birefringence_at_589_nm": 0.421, "abbe_number": 13, "onset_of_direct_absorption_at_1_per_μm_eV": 3.41, "onset_above_band_gap_eV": 0.04, "onset_of_direct_absorption_at_10_per_μm_eV": 3.41, "direct_absorption_at_589_nm_per_μm": 0, "efficiency_of_an_ideal_solar_cell_0.5_μm_thick_by_direct_absorption_percent": 1.6}, "structure": {"cell": {"a": 7.792, "b": 8.287, "c": 13.575, "alpha": 84.64, "beta": 84.34, "gamma": 65.01}, "sites": [["C", "2i", 0.0154, 0.4534, 0.2307], ["C", "2i", 0.0269, 0.8356, 0.4144], ["C", "2i", 0.0278, 0.2962, 0.0549], ["C", "2i", 0.0519, 0.2123, 0.9638], ["C", "2i", 0.0668, 0.9633, 0.2415], ["C", "2i", 0.0687, 0.833, 0.0842], ["C", "2i", 0.0837, 0.6984, 0.4879], ["C", "2i", 0.129, 0.8176, 0.3227], ["C", "2i", 0.139, 0.6396, 0.8832], ["C", "2i", 0.1453, 0.5616, 0.7963], ["C", "2i", 0.182, 0.391, 0.1705], ["C", "2i", 0.1866, 0.3142, 0.0832], ["C", "2i", 0.2087, 0.0735, 0.8242], ["C", "2i", 0.2271, 0.1545, 0.9063], ["C", "2i", 0.2421, 0.5419, 0.4679], ["C", "2i", 0.2911, 0.6611, 0.306], ["C", "2i", 0.3481, 0.5215, 0.3777], ["C", "2i", 0.3422, 0.9786, 0.7437], ["C", "2i", 0.3866, 0.1758, 0.9385], ["C", "2i", 0.3973, 0.0478, 0.365], ["H", "2i", 0.0053, 0.7114, 0.5594], ["H", "2i", -0.0098, 0.4839, 0.7017], ["H", "2i", 0.031, 0.91, 0.7296], ["H", "2i", 0.0982, 0.0422, 0.5715], ["H", "2i", 0.1893, 0.9773, 0.2025], ["H", "2i", 0.214, 0.8143, 0.0668], ["H", "2i", 0.2633, 0.653, 0.9039], ["H", "2i", 0.2746, 0.5125, 0.7487], ["H", "2i", 0.3086, 0.4014, 0.1895], ["H", "2i", 0.2973, 0.1767, 0.3352], ["H", "2i", 0.3255, 0.9632, 0.3919], ["H", "2i", 0.3743, 0.6497, 0.2358], ["H", "2i", 0.4728, 0.3991, 0.3645], ["H", "2i", 0.4699, 0.0687, 0.4238], ["O", "2i", 0.3543, 0.2594, 0.0259], ["O", "2i", 0.3379, 0.8518, 0.7068], ["O", "2i", 0.4679, 0.0462, 0.713], ["O", "2i", 0.4547, 0.8705, 0.1012], ["N", "2i", 0.028, 0.0814, 0.8336], ["Cl", "2i", 0.3115, 0.367, 0.5579]], "relaxed_in": "r²SCAN+rVV10", "starting_structure": "a measured one from the Crystallography Open Database"}, "ground_state": {"method": "r²SCAN+rVV10", "program": "dft", "energy_above_hull_meV_per_atom": 255, "magnetic_order": "none"}, "notes_on_the_results": {"notes": ["Every transition is moved up by 0.66 eV, which makes the least direct gap 3.41 eV, as in HSE06. The band gap in HSE06 is 3.37 eV, and without phonons nothing is absorbed between the two.", "The transition across r²SCAN+rVV10's least direct gap, at the zone-boundary point k = (0.5, 0, 0.5), is weak: its Kane energy 2|p|²/m is 0.74 eV, as a mean over polarisations. The first transition at that point whose mean Kane energy is 1 eV or more lies 0.55 eV higher. But absorption is strong just above that gap, so the transition across the least direct gap doesn't describe the edge.", "Some polarisation reaches 1 per μm at 3.41 eV, and at 4.16 eV all of them do, a spread of 0.75 eV. The first polarisation lies at 46° from c and the last at 43° from a, 49° apart. In between, the strongest absorption falls back to 0.23 per μm, at 4.02 eV.", "Up to 10 eV, the mean ε₂, smoothed by 0.1 eV, has peaks of 1.5 at 3.8 eV, 3.3 at 4.4 eV, 4.7 at 5.9 eV and 1.2 at 7.5 eV.", "The remaining notes are on the crystal's structure and ground state.", "Its volume ends 7% smaller than in the measured structure from which it began. The calculation leaves out thermal and zero-point expansion."]}, "run_times": {"this_property": ["HSE06 single point with band energies (80 atoms, 12 k-points, bands at 6 k-points): 76 s on 32 vCPUs (Intel Xeon).", "r²SCAN+rVV10 single point with independent-particle optics (80 atoms, 24 k-points, 12-point k-mesh for the optics, 322 bands, k·p interpolation between the k-points): 74 s on 16 vCPUs (Intel Xeon).", "r²SCAN+rVV10 single point with independent-particle optics (80 atoms, 24 k-points, 1 k-point for the optics, 112 empty bands): 73 s on 16 vCPUs (Intel Xeon).", "Together these used 80 vCPU-minutes."]}}